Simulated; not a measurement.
{"series": "recombinative desorption, as the cover of the other sites changes (reaction: H* + H* → H₂(g); crystal: Si₀.₇₅Ge₀.₂₅; face: (001)-2×1; at neighbouring atoms of two dimers in one row (Si–H and Si–H))", "what_changes": "the cover of the other sites", "about": "These values are gathered from the members' own records, and the series may have further members that aren't given here. A pair of members is compared in the methods that have both. The methods disagree on it if two put it in opposite orders, each by more than any stated margin, and it's otherwise too close to tell if one is within that margin. Signs are counted likewise. A percentage is null where the mean size is within the margin. Agreement between methods doesn't show that they're right.", "quantities": [{"quantity": "the barrier from the lowest earlier minimum on the surface to the saddle, in eV", "methods_and_checks": ["Plane-wave PAW DFT on slabs in the DFT code, with no zero-point terms. A learned potential proposed the structures, r²SCAN+rVV10 converged them, and any other method is a single point on those. This sort of step missed our check against measurements. Against 6 measured barriers to the desorption of H₂ from Si, Ge and diamond, and of HCl and HBr from Ge, with zero-point terms added and the lowest of our mechanisms for each, r²SCAN+rVV10 was off by 0.33 eV on average (15% of their mean size), and too high in 4. On the same structures the error was 0.34 eV (15%) in HSE06-D3(BJ), 0.43 eV (19%) in rev-vdW-DF2, 0.49 eV (21%) in RPBE. Of 8 differences over 0.3 eV between those cases, r²SCAN+rVV10 had the right sign in 8, and was off by 0.63 eV (39%) on average. Most of the references rest on desorption peaks with an assumed prefactor, and are uncertain by about 15%. The largest misses, on diamond, are each for one mechanism. RPBE has no dispersion term, so can put a state that dispersion binds, as it does a large adsorbed molecule, far too high. The methods' agreement is therefore also counted without it."], "members": [{"member": "H", "r²SCAN+rVV10": 2.35, "HSE06-D3(BJ)": 2.32, "rev-vdW-DF2": 2.09, "RPBE": 2.13, "ωB97M-V": 2.84}, {"member": "none", "r²SCAN+rVV10": 2.01, "HSE06-D3(BJ)": 1.94, "rev-vdW-DF2": 1.79, "RPBE": 1.8}], "agreement": {"margin": 0.03, "all methods but RPBE": {"on_each_member's_sign": {"agree": 2, "disagree": 0}, "on_each_pair's_order": {"agree": 1, "disagree": 0}}, "all methods": {"on_each_member's_sign": {"agree": 2, "disagree": 0}, "on_each_pair's_order": {"agree": 1, "disagree": 0}}, "HSE06-D3(BJ) against r²SCAN+rVV10": {"on_each_member's_sign": {"agree": 2, "disagree": 0}, "on_each_pair's_order": {"agree": 1, "disagree": 0}, "mean_difference": -0.05, "mean_absolute_difference_as_percent_of_the_mean_size": 2.3, "mean_absolute_difference_in_changes_between_members_as_percent_of_their_mean_size": 11.8}, "rev-vdW-DF2 against r²SCAN+rVV10": {"on_each_member's_sign": {"agree": 2, "disagree": 0}, "on_each_pair's_order": {"agree": 1, "disagree": 0}, "mean_difference": -0.24, "mean_absolute_difference_as_percent_of_the_mean_size": 11.0, "mean_absolute_difference_in_changes_between_members_as_percent_of_their_mean_size": 11.8}, "RPBE against r²SCAN+rVV10": {"on_each_member's_sign": {"agree": 2, "disagree": 0}, "on_each_pair's_order": {"agree": 1, "disagree": 0}, "mean_difference": -0.215, "mean_absolute_difference_as_percent_of_the_mean_size": 9.9, "mean_absolute_difference_in_changes_between_members_as_percent_of_their_mean_size": 2.9}}}, {"quantity": "the largest rise on the whole way from the reactants to the products, any desorption included, in eV", "methods_and_checks": ["Plane-wave PAW DFT on slabs in the DFT code, with no zero-point terms. A learned potential proposed the structures, r²SCAN+rVV10 converged them, and any other method is a single point on those. This sort of step missed our check against measurements. Against 6 measured barriers to the desorption of H₂ from Si, Ge and diamond, and of HCl and HBr from Ge, with zero-point terms added and the lowest of our mechanisms for each, r²SCAN+rVV10 was off by 0.33 eV on average (15% of their mean size), and too high in 4. On the same structures the error was 0.34 eV (15%) in HSE06-D3(BJ), 0.43 eV (19%) in rev-vdW-DF2, 0.49 eV (21%) in RPBE. Of 8 differences over 0.3 eV between those cases, r²SCAN+rVV10 had the right sign in 8, and was off by 0.63 eV (39%) on average. Most of the references rest on desorption peaks with an assumed prefactor, and are uncertain by about 15%. The largest misses, on diamond, are each for one mechanism. RPBE has no dispersion term, so can put a state that dispersion binds, as it does a large adsorbed molecule, far too high. The methods' agreement is therefore also counted without it."], "members": [{"member": "H", "r²SCAN+rVV10": 2.35, "HSE06-D3(BJ)": 2.35, "rev-vdW-DF2": 2.25, "RPBE": 2.14, "ωB97M-V": 2.84}, {"member": "none", "r²SCAN+rVV10": 2.01, "HSE06-D3(BJ)": 1.94, "rev-vdW-DF2": 1.79, "RPBE": 1.8}], "agreement": {"margin": 0.03, "all methods but RPBE": {"on_each_member's_sign": {"agree": 2, "disagree": 0}, "on_each_pair's_order": {"agree": 1, "disagree": 0}}, "all methods": {"on_each_member's_sign": {"agree": 2, "disagree": 0}, "on_each_pair's_order": {"agree": 1, "disagree": 0}}, "HSE06-D3(BJ) against r²SCAN+rVV10": {"on_each_member's_sign": {"agree": 2, "disagree": 0}, "on_each_pair's_order": {"agree": 1, "disagree": 0}, "mean_difference": -0.035, "mean_absolute_difference_as_percent_of_the_mean_size": 1.6, "mean_absolute_difference_in_changes_between_members_as_percent_of_their_mean_size": 20.6}, "rev-vdW-DF2 against r²SCAN+rVV10": {"on_each_member's_sign": {"agree": 2, "disagree": 0}, "on_each_pair's_order": {"agree": 1, "disagree": 0}, "mean_difference": -0.16, "mean_absolute_difference_as_percent_of_the_mean_size": 7.3, "mean_absolute_difference_in_changes_between_members_as_percent_of_their_mean_size": 35.3}, "RPBE against r²SCAN+rVV10": {"on_each_member's_sign": {"agree": 2, "disagree": 0}, "on_each_pair's_order": {"agree": 1, "disagree": 0}, "mean_difference": -0.21, "mean_absolute_difference_as_percent_of_the_mean_size": 9.6, "mean_absolute_difference_in_changes_between_members_as_percent_of_their_mean_size": 0.0}}}, {"quantity": "the reaction energy, in eV", "methods_and_checks": ["Plane-wave PAW DFT on slabs in the DFT code, with no zero-point terms. A learned potential proposed the structures, r²SCAN+rVV10 converged them, and any other method is a single point on those. This sort of step missed our check against measurements. Against 6 measured barriers to the desorption of H₂ from Si, Ge and diamond, and of HCl and HBr from Ge, with zero-point terms added and the lowest of our mechanisms for each, r²SCAN+rVV10 was off by 0.33 eV on average (15% of their mean size), and too high in 4. On the same structures the error was 0.34 eV (15%) in HSE06-D3(BJ), 0.43 eV (19%) in rev-vdW-DF2, 0.49 eV (21%) in RPBE. Of 8 differences over 0.3 eV between those cases, r²SCAN+rVV10 had the right sign in 8, and was off by 0.63 eV (39%) on average. Most of the references rest on desorption peaks with an assumed prefactor, and are uncertain by about 15%. The largest misses, on diamond, are each for one mechanism. RPBE has no dispersion term, so can put a state that dispersion binds, as it does a large adsorbed molecule, far too high. The methods' agreement is therefore also counted without it."], "members": [{"member": "H", "r²SCAN+rVV10": 2.33, "HSE06-D3(BJ)": 2.35, "rev-vdW-DF2": 2.25, "RPBE": 2.1, "ωB97M-V": 2.73}, {"member": "none", "r²SCAN+rVV10": 1.81, "HSE06-D3(BJ)": 1.71, "rev-vdW-DF2": 1.54, "RPBE": 1.39}], "agreement": {"margin": 0.03, "all methods but RPBE": {"on_each_member's_sign": {"agree": 2, "disagree": 0}, "on_each_pair's_order": {"agree": 1, "disagree": 0}}, "all methods": {"on_each_member's_sign": {"agree": 2, "disagree": 0}, "on_each_pair's_order": {"agree": 1, "disagree": 0}}, "HSE06-D3(BJ) against r²SCAN+rVV10": {"on_each_member's_sign": {"agree": 2, "disagree": 0}, "on_each_pair's_order": {"agree": 1, "disagree": 0}, "mean_difference": -0.04, "mean_absolute_difference_as_percent_of_the_mean_size": 2.9, "mean_absolute_difference_in_changes_between_members_as_percent_of_their_mean_size": 23.1}, "rev-vdW-DF2 against r²SCAN+rVV10": {"on_each_member's_sign": {"agree": 2, "disagree": 0}, "on_each_pair's_order": {"agree": 1, "disagree": 0}, "mean_difference": -0.175, "mean_absolute_difference_as_percent_of_the_mean_size": 8.5, "mean_absolute_difference_in_changes_between_members_as_percent_of_their_mean_size": 36.5}, "RPBE against r²SCAN+rVV10": {"on_each_member's_sign": {"agree": 2, "disagree": 0}, "on_each_pair's_order": {"agree": 1, "disagree": 0}, "mean_difference": -0.325, "mean_absolute_difference_as_percent_of_the_mean_size": 15.7, "mean_absolute_difference_in_changes_between_members_as_percent_of_their_mean_size": 36.5}}}]}